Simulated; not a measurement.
{"step": "CH3OH* → CH3* + OH*", "face": "C49-TiSi₂(021)", "about": "Part of a network of reactions for the thermal atomic layer deposition of TiSi2 on itself. The slab was cut from the crystal at rev-vdW-DF2's lattice (a = 3.537, b = 13.585, c = 3.572 Å), and is 8.6 Å thick, with its lowest 56% of atoms held and Si outermost. In rev-vdW-DF2 it had the lowest surface energy, by only 0.1%, of 34 endings of 9 low-index faces that aren't polar, each in its smallest cell, at chemical potentials midway between those of the film's equilibria with its two neighbouring solids. In rev-vdW-DF2's tests of this slab with Cl, CO and an adatom, a finer k-mesh than the energies' moved an energy of adsorption by up to 0.010 eV (0.7%), a wider cell (where the site was the same) by 0.01 eV (0.8%), and more held layers by 0.04 eV (3.3%), where the percentages are of those energies' mean size. By rev-vdW-DF2's static energies this ending would take up more Si even at the film's Si-poor limit, so a lone fragment here binds to a face that would probably be partly covered. The solid TiSi2 of a cycle's reactions is the usual form, against which this one's static energy is -0.015 eV an atom in rev-vdW-DF2. The film is taken to be this form of the crystal, though it may grow in another, or be amorphous.", "method": "Plane-wave PAW DFT in our DFT code. rev-vdW-DF2 made the structures and vibrations, from starts that learned potentials proposed, and r²SCAN+rVV10, optB88-vdW and RPBE are single points on those structures. optB88-vdW is close kin to rev-vdW-DF2, so their agreement shows little, and RPBE has no dispersion, so it binds large fragments too weakly. A star marks what is adsorbed. Each fragment is alone in its cell on a clean face, where a film that grows is crowded and rough. Energies are electronic, with no zero-point energy unless they say so. The slab is Ti30Si60, with its lowest 50 atoms held, in a cell of 1.36 nm² by 25 Å, with a dipole correction. Its k-mesh is 2×2 shifted for structures and 3×3 for energies, which are extrapolated from a Gaussian smearing of 0.2 eV. Each energy had a search for lower electronic states. rev-vdW-DF2's also tested for a magnet, and the other methods have spin only where it found one. Wavenumbers are with the slab held still, so by the reduced mass the stretch of a bond to one of its atoms is too low, by up to about half where that atom is much the lighter. Reactants and products are each at their lowest found, and apart, from runs that aren't among those timed here. Free molecules and solids were relaxed in rev-vdW-DF2 too, in cells and meshes of their own, and each method has one cutoff for them and the slab. Atoms count as bonded within 1.22 times the sum of their covalent radii plus 0.1 Å, and hollows of different stacking aren't told apart.", "search": "The learned potential PET-MAD began 18 scans and 40 guesses with the bonds half made, and refined the lowest, which it also tried at 24 other places. Another learned potential climbed from 32 copies of the lowest tops. DFT tried 2 of the lowest paths, and a lower one may exist. Moves between sites and conformers are taken to be faster than the step. One calculator jumped between all these structures, which is the likely cause of any warning on its trajectory's energy.", "known_errors": ["Against 15 barriers of small molecules on Ru, Rh, Ir and NiAl, derived from measurements (three are those of functionals that match molecular beams, one of them RPBE), the mean absolute error was 0.41 eV (46% of the mean size) in rev-vdW-DF2, 0.50 (55%) in r²SCAN+rVV10, 0.35 (39%) in optB88-vdW and 0.16 (18%) in RPBE. On average rev-vdW-DF2 put the 7 from the gas 0.56 eV (77%) too low, the 5 splittings on the surface 0.29 eV (31%) too low and the 3 recombinations 0.28 eV (22%) too high. In rev-vdW-DF2, 29 differences between them of over 0.2 eV (0.87 on average) were 58% off, and 86% had the right sign. So rev-vdW-DF2 missed our pass mark (0.2 eV and 25%, with differences under 50% off and 85% right in sign). RPBE met it. Trends between faces are barely tested. No measured case had a halogen, a precursor or a large ligand, or was on Mo or a silicide.", "A random 162 steps were searched again on PET-MAD alone, about three times as hard and from another seed. In rev-vdW-DF2 its top was over 0.1 eV lower (about 14% of a typical barrier) in 24, and that much higher in 11. Only 10 of the lower ones were converged saddles that lead to the products, and those were at most 0.5 eV lower.", "As a test of the program alone, VASP made r²SCAN+rVV10 single points on the same structures for 1099 steps of smaller fragments without spin. Its barriers differed from our DFT code's by a mean 0.004 eV (0.6% of their mean size), and by at most 0.03."], "outcome": "The top is a saddle that was converged on DFT's forces, with a negative curvature along its mode. DFT relaxations from its two sides gave the structures before and after it. Those could stop at 0.05 eV/Å, so either may be a shelf and no true minimum.", "top_above_the_reactants_eV": {"rev-vdW-DF2": 0.69, "r²SCAN+rVV10": 0.54, "optB88-vdW": 0.63, "RPBE": 0.81, "range": "0.27 eV, 40% of their mean size (0.15 eV without RPBE)"}, "top_above_the_free_molecule_eV": {"rev-vdW-DF2": 0.18, "r²SCAN+rVV10": -0.03, "optB88-vdW": 0.11, "RPBE": 0.76, "range": "0.79 eV, 293% of their mean size (0.21 eV without RPBE)", "signs": "too near zero to tell"}, "reaction_energy_eV": {"rev-vdW-DF2": -2.25, "r²SCAN+rVV10": -2.52, "optB88-vdW": -2.24, "RPBE": -1.91, "range": "0.61 eV, 27% of their mean size (0.28 eV without RPBE)", "signs": "agree"}, "rates": {"about": "By transition-state theory, at kT/h over the highest in free energy of the top and the two sides, with no tunnelling, diffusion or count of equivalent paths. Where two fragments meet, a constant is per site, and is to be multiplied by both coverages. The adsorbate's atoms vibrate harmonically on a rigid slab, with imaginary modes and those under 50 cm⁻¹ raised to that, which understates the entropy of what is loosely bound.", "°C": [200, 300, 400], "forward": {"rev-vdW-DF2_zero_point_change_to_the_top_eV": -0.15, "rev-vdW-DF2_prefactor_over_the_top_at_300_°C_per_s": "8.4e+12", "log10_rate_constant_per_s": {"rev-vdW-DF2": [7.1, 8.2, 9.0], "r²SCAN+rVV10": [8.6, 9.5, 10.1], "optB88-vdW": [7.6, 8.7, 9.4], "RPBE": [5.7, 7.0, 8.0], "range": [2.9, 2.5, 2.1], "range_without_RPBE": [1.5, 1.3, 1.1]}}, "backward": {"rev-vdW-DF2_zero_point_change_to_the_top_eV": -0.06, "rev-vdW-DF2_prefactor_over_the_top_at_300_°C_per_s": "1.7e+14", "log10_rate_constant_per_s": {"rev-vdW-DF2": [-16.4, -11.0, -7.2], "r²SCAN+rVV10": [-17.8, -12.1, -8.1], "optB88-vdW": [-15.8, -10.4, -6.7], "RPBE": [-14.3, -9.2, -5.6], "range": [3.5, 2.9, 2.5], "range_without_RPBE": [2.0, 1.7, 1.4]}}, "from_the_gas": {"about": "Of an ideal gas that is trapped at every collision, and then either leaves or takes this step, on 15 sites a nm².", "collisions_per_site_and_s_at_10_Pa": [14000.0, 13000.0, 12000.0], "log10_chance_per_collision": {"rev-vdW-DF2": [-4.0, -3.7, -3.4], "r²SCAN+rVV10": [-1.8, -1.9, -1.8], "optB88-vdW": [-3.3, -3.1, -2.9], "RPBE": [-10.2, -8.7, -7.7], "range": [8.4, 6.8, 5.9], "range_without_RPBE": [2.2, 1.8, 1.6]}}}, "in_rev-vdW-DF2": {"apart": {"CH3OH*": "O to 1 Si", "CH3*": "C to 1 Si; H to 1 Ti", "OH*": "O to 1 Si and 1 Ti"}, "along_the_path": {"before": {"eV_against_the_top_on_the_structures_mesh": -0.73, "parting_C1–O5_Å": 1.47, "bonded": "O to 1 Si and 1 Ti"}, "top": {"eV_against_the_top_on_the_structures_mesh": 0.0, "parting_C1–O5_Å": 2.17, "bonded": "O to 1 Si and 1 Ti"}, "after": {"eV_against_the_top_on_the_structures_mesh": -3.03, "parting_C1–O5_Å": 3.58, "bonded": "C to 1 Si; O to 1 Si and 1 Ti"}}, "at_the_top": {"bonds_to_the_slab_Å": {"O5–Si(s)": [1.81], "O5–Ti(s)": [2.26]}, "own_bonds_Å": {"C1–H2": 1.09, "C1–H3": 1.09, "C1–H4": 1.09, "O5–H6": 0.99}, "bader_charge_e": -0.6, "bader_charges_e": {"C1": -0.02, "H2": 0.04, "H3": 0.05, "H4": 0.06, "O5": -1.3, "H6": 0.56}, "work_function_eV": {"clean": 4.95, "with_it": 4.57}, "d_band_centre_of_the_bonded_atoms_when_clean_eV": 1.01, "moment_of_the_cell_μB": 0.78, "largest_move_of_a_slab_atom_Å": 0.29, "wavenumbers_cm-1": "176i 54 63 72 200 236 400 546 554 635 863 878 1359 1368 3018 3197 3202 3392", "structure_Å": "C1 0.00 0.00 2.67; H2 -0.34 -0.98 3.00; H3 0.94 0.39 3.05; H4 -0.72 0.69 2.24; O5 0.79 -0.62 0.75; H6 1.54 -1.17 1.08; Ti(s) 1.63 0.52 -1.02; Si(s) -0.14 -1.54 -0.50"}}, "notes": ["The top's structure and vibrations were found without spin. Its single point has spin, which lowers it by 0.13 eV in rev-vdW-DF2.", "No barrier was sought between the gas and its adsorbed state."], "doubts": ["Some of these results are doubtful; see the notes after them."], "notes_on_the_results": {"doubts": ["The top has a force of 0.73 eV/Å in the run that gave its energy."]}, "run_times": ["a search for a fragment's poses with the learned potential PET-MAD (96 atoms): 335 s on 16 vCPUs (Intel Xeon).", "a search for a step's saddles with the learned potential PET-MAD (96 atoms): 1,300 s on 16 vCPUs (AMD EPYC).", "rev-vdW-DF2 search for a saddle and its ends in our DFT code, with the learned potential PET-MAD choosing the steps, 2 runs (96 atoms): 1,200 to 13,720 s each on 16 vCPUs (AMD EPYC, Intel Xeon).", "rev-vdW-DF2 relaxation of a slab in our DFT code (90 atoms): 52 s on 16 vCPUs (Intel Xeon).", "rev-vdW-DF2 single point on a slab in our DFT code, with a search for lower electronic states, 3 runs (90 to 96 atoms): 31 to 476 s each on 16 vCPUs (AMD EPYC, Intel Xeon).", "r²SCAN+rVV10 single point on a slab in our DFT code, with a search for lower electronic states, 2 runs (90 to 96 atoms): 119 to 797 s each on 16 vCPUs (AMD EPYC, Intel Xeon).", "optB88-vdW single point on a slab in our DFT code, with a search for lower electronic states, 2 runs (90 to 96 atoms): 33 to 242 s each on 16 vCPUs (AMD EPYC).", "RPBE single point on a slab in our DFT code, with a search for lower electronic states, 2 runs (90 to 96 atoms): 44 to 189 s each on 16 vCPUs (AMD EPYC).", "searches for saddles and their ends with a learned potential, and not DFT (96 atoms): 70 s on one shared H100.", "rev-vdW-DF2 force constants of an adsorbate by finite differences in our DFT code (96 atoms): 538 s on 16 vCPUs (AMD EPYC)."]}